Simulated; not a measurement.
{"formula": "SnAsN", "space_group": "P2_1/c", "property": "band gap", "method": {"name": "HSE06, without phonons or spin–orbit coupling, but for the values that name the coupling", "program": "dft", "known_error": "In our tests HSE06 closed several narrow gaps, of up to 0.3 eV, and an optical one of 0.75 eV. A zero can also be false where the real crystal has a lower symmetry."}, "notes": ["The calculation keeps the crystal's symmetry, so it could miss a gap that needs orbitals or charges to order, or atoms to pair."], "structure": {"cell": {"a": 9.722, "b": 3.973, "c": 7.932, "beta": 100.54}, "sites": [["Sn", "4e", 0.1193, 0.2502, 0.4016], ["As", "4e", 0.1688, 0.7493, 0.163], ["N", "4e", 0.4785, 0.0966, 0.4533]], "relaxed_in": "r²SCAN+rVV10", "starting_structure": "a calculated one from the Alexandria database"}, "values": {"band_gap_eV": 0.0, "band_gap_with_spin_orbit_eV": 0.0}, "ground_state": {"method": "r²SCAN+rVV10", "program": "dft", "energy_above_hull_meV_per_atom": 105, "band_gap_eV": 0.0, "band_gap_with_spin_orbit_eV": 0.0, "magnetic_order": "none"}, "notes_on_the_results": {"notes": ["When HSE06 is made self-consistent with spin–orbit coupling, there is still no gap."]}, "run_times": {"this_property": ["HSE06 single point with band energies (12 atoms, 70 k-points, bands at 8 k-points): 41 s on 16 vCPUs (AMD EPYC).", "r²SCAN+SOC single point with band energies (12 atoms, 100 k-points, with a search for the band edges over many further k-points): 1.7 min on 16 vCPUs (AMD EPYC).", "HSE06+SOC single point with band energies (12 atoms, 70 k-points, bands at 4 k-points): 3.6 min on 32 vCPUs (AMD EPYC).", "r²SCAN single point (12 atoms, 30 k-points): 9 s on 4 vCPUs (AMD EPYC).", "r²SCAN single point (12 atoms, 300 k-points): 10 s on 16 vCPUs (AMD EPYC).", "r²SCAN single point with band energies (12 atoms, 140 k-points, bands at 222 k-points): 17 s on 16 vCPUs (AMD EPYC).", "Together these used 2.7 vCPU-hours."]}}